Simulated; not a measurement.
{"formula": "CaBiVO5", "space_group": "P-1", "property": "effective masses", "method": {"name": "r²SCAN without spin–orbit coupling or phonons, as the bare bands' conductivity masses, averaged over each edge's carriers at 300 K", "program": "The DFT code and BoltzTraP2 26.3.1"}, "notes": ["A carrier's mass is the harmonic mean over directions.", "The distance to the next band is the least at one k-point, among the states within 0.1 eV of the edge.", "Spin–orbit coupling on its heavy atoms can change the masses markedly.", "Coordinates of k are in the reciprocal axes of the conventional cell."], "caution": "Some of these results are doubtful; see the notes after them.", "structure": {"cell": {"a": 5.601, "b": 6.995, "c": 6.998, "alpha": 69.53, "beta": 66.89, "gamma": 84.25}, "sites": [["Ca", "2i", 0.115, 0.1258, 0.1862], ["Bi", "2i", 0.441, 0.2473, 0.4889], ["V", "2i", 0.2166, 0.6612, 0.123], ["O", "2i", 0.0422, 0.1852, 0.8036], ["O", "2i", 0.1641, 0.41, 0.2921], ["O", "2i", 0.2502, 0.68, 0.862], ["O", "2i", 0.2829, 0.0014, 0.4618], ["O", "2i", 0.479, 0.7626, 0.1175]], "relaxed_in": "r²SCAN", "starting_structure": "a calculated one from the Open Quantum Materials Database"}, "values": {"electron_mass_mₑ": 3.4, "electron_masses_by_direction_mₑ": {"at 11° from c": 1.4, "at 19° from [1−10]": 7.0, "at 20° from [11−1]": 21}, "electron_density_of_states_mass_mₑ": 6.7, "effective_density_of_conduction_states_at_300_K_per_cm3": 4.4e+20, "conduction_bottom_at": "zone-boundary point k = (0.5, −0.5, 0)", "distance_to_the_next_conduction_band_eV": 0.19, "hole_mass_mₑ": 2.8, "hole_masses_by_direction_mₑ": {"at 19° from b": 1.4, "at 5° from [1−11]": 3.1, "at 18° from [10−1]": 20}, "hole_density_of_states_mass_mₑ": 5.1, "effective_density_of_valence_states_at_300_K_per_cm3": 2.9e+20, "valence_top_at": "near k = (0.38, −0.01, 0.14)", "distance_to_the_next_valence_band_eV": 0.54}, "ground_state": {"method": "r²SCAN", "program": "dft", "energy_above_hull_meV_per_atom": 10, "magnetic_order": "none"}, "notes_on_the_results": {"notes": ["The remaining notes are on the crystal's structure and ground state.", "The crystal lies 10 meV per atom above another structure of this formula, a measured one (COD 2002619) in space group Pbca.", "Without spin–orbit coupling, a wide gap in r²SCAN of an oxide of Bi is typically within about 10% of the measured edge of absorption."], "on_the_method": {"known_error": "We have no test on bands as narrow as its electrons', whose masses depend strongly on the functional, and whose real carriers often hop as small polarons, while in our tests the holes' masses of nine semiconductors were 13% off HSE06's."}}, "run_times": {"this_property": ["r²SCAN single point with band energies, 5 runs (16 atoms, 48 k-points): from 12 s (bands at 122 k-points) to 20 s (bands at 320 k-points) on 16 vCPUs, summing to 84 s.", "r²SCAN single point with band energies (16 atoms, 48 k-points, bands at 2 k-points): 15 s on 4 vCPUs (AMD EPYC).", "BoltzTraP2, band interpolation and Boltzmann transport (16 atoms, 6 bands, 660 irreducible k-points): 13 s on 4 vCPUs (AMD EPYC).", "Together these used 24 vCPU-minutes."]}}